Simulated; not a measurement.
{"formula": "Ni2Co3O8", "space_group": "P-1", "property": "Raman spectrum", "method": {"name": "harmonic modes at Γ, from force constants by displacements in r²SCAN+U", "program": "The DFT code, with our own scripts for the modes and their symmetries", "known_error": "In our tests on 8 metals, half of 23 measured Raman lines were met within 2.1%, but three were 13 to 15% off."}, "notes": ["Only a few kinds of bond are examined in naming a mode's motion, so it may also stretch others.", "The lines' areas aren't calculated.", "Scattering by magnons is left out.", "The k-points can move a metal's low modes far: in our tests a denser mesh raised one by half in one metal, and made a large imaginary one real in another.", "The remaining notes are on the crystal's structure and ground state.", "The crystal's structure is within 0.1 Å of space group C2/m.", "r²SCAN+U can choose the wrong magnetic order, or give one to a crystal that really has none.", "With a U, an order of the d orbitals can distort a crystal far more than it really does."], "caution": "Some of these results are doubtful; see the notes after them.", "structure": {"cell": {"a": 4.807, "b": 5.372, "c": 5.382, "alpha": 62.53, "beta": 83.25, "gamma": 83.83}, "sites": [["Ni", "2i", 0.056, 0.2866, 0.2836], ["Co", "1a", 0, 0, 0], ["Co", "2i", 0.4982, 0.7467, 0.2505], ["O", "2i", 0.1521, 0.3514, 0.8912], ["O", "2i", 0.1519, 0.8923, 0.3499], ["O", "2i", 0.3586, 0.8986, 0.8932], ["O", "2i", 0.3665, 0.4053, 0.3929]], "relaxed_in": "r²SCAN+U (U = 2.4 eV on Ni and 2.3 eV on Co)", "starting_structure": "a calculated one from the Alexandria database"}, "values": {"lines_allowed_by_symmetry": 18, "strongest_line_cm-1": null, "strongest_line_percent_of_area": null, "strongest_line_efficiency_1e-9_per_cm_per_sr": null, "total_efficiency_1e-9_per_cm_per_sr": null, "lines": [{"frequency_cm-1": 201, "symmetry": "Ag", "kinetic_energy_and_motion": "Ni 90%"}, {"frequency_cm-1": 231, "symmetry": "Ag", "kinetic_energy_and_motion": "Ni 77%, Co 16%"}, {"frequency_cm-1": 241, "symmetry": "Ag", "kinetic_energy_and_motion": "Ni 45%, Co 42%"}, {"frequency_cm-1": 306, "symmetry": "Ag", "kinetic_energy_and_motion": "Co 68%, O 29%"}, {"frequency_cm-1": 317, "symmetry": "Ag", "kinetic_energy_and_motion": "O 85%"}, {"frequency_cm-1": 342, "symmetry": "Ag", "kinetic_energy_and_motion": "Ni 64%, Co 32%"}, {"frequency_cm-1": 417, "symmetry": "Ag", "kinetic_energy_and_motion": "O 82%, Co 17%"}, {"frequency_cm-1": 438, "symmetry": "Ag", "kinetic_energy_and_motion": "Co 69%, O 29%"}, {"frequency_cm-1": 468, "symmetry": "Ag", "kinetic_energy_and_motion": "O 99%"}, {"frequency_cm-1": 505, "symmetry": "Ag", "kinetic_energy_and_motion": "O 94%; stretches Co–O"}, {"frequency_cm-1": 520, "symmetry": "Ag", "kinetic_energy_and_motion": "O 91%; stretches Co–O"}, {"frequency_cm-1": 530, "symmetry": "Ag", "kinetic_energy_and_motion": "O 94%; stretches Co–O"}, {"frequency_cm-1": 554, "symmetry": "Ag", "kinetic_energy_and_motion": "O 88%; stretches Co–O"}, {"frequency_cm-1": 583, "symmetry": "Ag", "kinetic_energy_and_motion": "O 92%; stretches Co–O"}, {"frequency_cm-1": 618, "symmetry": "Ag", "kinetic_energy_and_motion": "O 95%; stretches Co–O"}, {"frequency_cm-1": 622, "symmetry": "Ag", "kinetic_energy_and_motion": "O 95%; stretches Co–O"}, {"frequency_cm-1": 646, "symmetry": "Ag", "kinetic_energy_and_motion": "O 97%; stretches Co–O"}, {"frequency_cm-1": 709, "symmetry": "Ag", "kinetic_energy_and_motion": "O 95%; stretches Co–O"}], "optical_modes_by_where_symmetry_allows_them": {"Raman": "18Ag", "infrared": "18Au"}}, "ground_state": {"method": "r²SCAN+U", "program": "dft", "energy_above_hull_meV_per_atom": 99, "magnetic_order": "antiferromagnetic", "kind_of_order_is_decided_in_this_method": false}, "notes_on_the_results": {"notes": ["In r²SCAN+U the crystal has no gap, so any laser would be in resonance.", "A separate calculation of its harmonic spectrum, by frozen waves, found no imaginary mode at its own wavevectors.", "The remaining notes are on the crystal's structure and ground state.", "The crystal's relaxation began in space group C2/m with 13 atoms in the primitive cell, and didn't keep that symmetry.", "The magnetic order is undecided, since the lowest states are too close to rank with confidence.", "The crystal comes out as a metal with its U, which suits insulators: a U favours moments, and an order of charges or orbitals that would open a gap can be missed."]}, "run_times": {"this_property": ["r²SCAN+U finite-difference Γ-point phonons with their ground state (26 atoms, 432 k-points, spin-polarised): 7.4 h on 32 vCPUs (Intel Xeon)."]}}